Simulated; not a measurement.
{"formula": "SrLa2Pd4As4", "space_group": "Pmmm", "property": "optical response and colour of a metal", "method": {"name": "r²SCAN", "program": "dft", "known_error": "In our tests on 21 metals, its reflectance near 633 nm missed the measured one by 4 percentage points in the median, but by 19 to 28 in copper, TiN and AuAl₂, and in an earlier test by 38 in VN."}, "notes": ["The spectrum is that of independent particles, without local fields or spin–orbit coupling. The free electrons' damping isn't calculated, but taken as 0.1 eV. The transitions between bands are smeared by 0.1 eV, and their lifetimes, which would smooth peaks and dips, are left out.", "A reflectance is a flat surface's at normal incidence, and the colour is that of its mirror reflection in daylight. They and ε are means over polarisations. The film is free-standing and has that mean ε, and the sunlight is AM1.5G. The sphere is far smaller than the wavelength, and a value for a range is a mean over photon energy.", "r²SCAN misplaces the f levels of La, so the transitions from or to them are unreliable.", "The lowest plasmon is taken as the first energy at which ε₁ rises through zero with an ε₂ under 2, or under 5 if that zero is sharp. The strongest peak of energy loss can lie far higher. Over 8 eV ε₁ often grazes zero, so the plasmon can be many eV wide, and another zero could have counted. Its energy hasn't been tested against measurement."], "structure": {"cell": {"a": 4.209, "b": 4.336, "c": 12.824}, "sites": [["Sr", "1a", 0, 0, 0], ["La", "2r", 0, 0.5, 0.2976], ["Pd", "1c", 0, 0, 0.5], ["Pd", "1h", 0.5, 0.5, 0.5], ["Pd", "2s", 0.5, 0, 0.1917], ["As", "2s", 0.5, 0, 0.3838], ["As", "2t", 0.5, 0.5, 0.1013]], "relaxed_in": "r²SCAN", "starting_structure": "a calculated one, made by putting other elements into a structure from the Materials Project or the Crystallography Open Database and relaxing it with the learned potential PET-OMat"}, "values": {"unscreened_plasma_energy_of_free_electrons_eV": 2.28, "least_unscreened_plasma_energy_over_polarisations_eV": 2.09, "polarisation_of_plasmon_and_onset": "along b", "lowest_plasmon_eV": 13.73, "interband_onset_eV": null, "reflectance_percent": {"450 nm": 43, "550 nm": 41, "633 nm": 42, "650 nm": 42}, "permittivity_at_633_nm": {"ε1": 3.9, "ε2": 14}, "interband_ε2": {"0.5 eV": 14, "0.75 eV": 28, "1 eV": 23, "1.25 eV": 19, "1.5 eV": 18, "2 eV": 14, "3 eV": 13, "5 eV": 7.6}, "colour_CIELAB": {"L*": 70, "a*": 2, "b*": -2, "C*": 3}, "sunlight_absorbed_by_an_opaque_piece_percent": 54, "daylight_through_a_10_nm_film_percent": 35, "width_of_hyperbolic_range_eV": 0.0, "absorption_of_a_small_sphere_in_water_um2_per_um3": {"400 to 700 nm": 14, "700 to 1350 nm": 6.2}, "mean_interband_ε2_from_800_to_2500_nm": 22}, "ground_state": {"method": "r²SCAN", "program": "dft", "energy_above_hull_meV_per_atom": 18, "magnetic_order": "none"}, "notes_on_the_results": {"notes": ["The free electrons' plasma energy is 2.28 eV (2.3 along a, 2.4 along b and 2.1 along c). The plasmon is given for light polarised along b, where the crystal conducts best. That polarisation's ε₁ first rises through zero at 0.36 eV, but with an ε₂ of 20 that is too damped to count as a plasmon. The lowest zero that is sharp, or has little loss, is the plasmon at 13.73 eV.", "Up to 8 eV, the mean ε₂ of the transitions between bands has a local peak of 28 at 0.8 eV. For light polarised along b, the ε₂ of the transitions between bands is already over 1 at 0.3 eV, the lowest energy that is looked at, so no onset is given. A clear window, in which it stays under 1 just above the plasmon, is looked for only where the plasmon lies under 5 eV.", "At 633 nm, by axis, ε is 5.6 + 6.6i along a, 4.9 + 13i along b and 1.2 + 24i along c. Depending on the polarisation, it reflects 29% along a, 42% along b and 55% along c, a contrast of 27 points by the unrounded values.", "The absorption of a small sphere of it in water has no strong, clear peak between 0.5 and 5 eV, but rises to 52 μm² per μm³ by 5 eV. The sphere's plasmon needs ε₁ near −3.5 and a small ε₂.", "From 6.54 eV to 7.88 eV, ε₁ is negative for one polarisation and positive for another, and that is the widest of several such stretches. But to count as hyperbolic it has to be larger in size than ε₂ in both, and no such range is 0.05 eV wide. Within that stretch it comes nearest at 7.60 eV, where ε is 0.64 + 5.0i along a, −0.49 + 5.5i along b and −1.3 + 4.6i along c."]}, "run_times": {"this_property": ["r²SCAN single point with independent-particle optics (11 atoms, 270 k-points, 135-point k-mesh for the optics, 200 bands, k·p interpolation between the k-points): 2.6 min on 4 vCPUs (AMD EPYC)."]}}